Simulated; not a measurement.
{"title": "Self-diffusion of Nb in Nb, by vacancies", "series": ["Guests in Nb, on the host's site"], "method": "Plane-wave PAW DFT in our DFT code, in a neutral periodic cell of the ideal crystal, of fixed size, at 0 K, with no zero-point energy or spin–orbit coupling. The learned potential PET-OMat-S 1.0 proposed starting structures, and gives none of the values. r²SCAN relaxed them with quicker settings: a 2×2×2 k-mesh, a smearing of 0.2 eV, coarser grids, larger cores for a host's late metals, and plane waves that fade out around 390 eV. r²SCAN's energies are single points at those structures, on a 5×5×5 mesh (interpolated from a coarser one) with that cutoff at 390 eV and a search for lower electronic and magnetic states, and are extrapolated from a smearing of 0.1 eV to none. PBEsol, RPBE and optB86b-vdW gave single points on the coarse mesh, with spin only where r²SCAN has moments and with those structures stretched to each one's own lattice, and take r²SCAN's correction for the mesh.", "search": "The potential found 4 forms and tried 23 paths between them. r²SCAN then made 5 relaxations, screened the saddles that could matter by single points, and made 3 climbing-image elastic bands, from bent starts. No saddle's vibrations were calculated. The search allows one vacancy, within 5.2 Å of the guest, and at most one host atom on a wrong site, so it leaves out clusters of vacancies. This is diffusion through the perfect lattice, while in a real film grain boundaries are often much faster.", "definitions": "The guest is one marked atom of the host's. The migration barrier is the highest saddle of the lowest path found on which the guest can travel without end, over the defect's lowest form. The activation energy also has the cost of making the vacancy. A removed host atom joins the host. A relaxation volume is by how much the defect would swell a free crystal, and directions are on the conventional cell's three axes.", "known_errors": "Against measurements, the main method's activation energies were 7% off on average (0.23 eV, and at worst 32% too low, for Pt in Pt) for self-diffusion in 9 metals, and 6% off on average (0.22 eV, and at worst 17% too high, for Al in Zr) for 14 solutes in Ni, W, Ti and Zr. Differences between guests in one host were off by 0.28 eV, which is 74% of their mean size, and 10 of the 11 over 0.3 eV had the right sign. That misses our mark for the differences. The barrier wasn't checked apart from the other terms. In tests, a final mesh 1.6 times as dense moved 9 barriers by 0.01 eV on average (0.4% of their size, and 0.03 eV at most), and 21 vacancies' formation energies by 0.03 eV on average (1.4% of their size, and 0.13 eV at most). Cells of twice the size moved 14 barriers by 0.09 eV on average (3.0% of their size, and 0.39 eV at most), and 12 vacancies' formation energies by 0.07 eV on average (2.3% of their size, and 0.29 eV at most). VASP in our DFT code's place moved 7 barriers by 0.01 eV on average (0.3% of their size, and 0.02 eV at most), and 4 vacancies' formation energies by 0.01 eV on average (0.3% of their size, and 0.02 eV at most). The search can miss a lower path or form. Of 53 routes that a test searched again, twice as hard and with other potentials, 4 ended with a saddle or a resting form over 0.1 eV lower, and 2 with one that much higher, by up to 23% of the barrier. ", "host": {"name": "Nb", "structure": "body-centred cubic", "space_group": "Im-3m (229)", "r²SCAN lattice constants, Å": [3.304, 3.304, 3.304], "r²SCAN bulk modulus, GPa": 175, "supercell": "108 sites, at least 14.02 Å from their images"}, "values": {"migration barrier, eV": {"PBEsol": 0.57, "RPBE": 0.54}, "vacancy's formation energy, eV": {"r²SCAN": 2.79, "PBEsol": 2.86, "RPBE": 2.61, "optB86b-vdW": 2.8}, "activation energy with equilibrium vacancies, eV": {"r²SCAN": 3.34, "PBEsol": 3.43, "RPBE": 3.15, "optB86b-vdW": 3.36}, "directions": "That barrier is for travel in all three dimensions."}, "rates": {"about": "Each is log₁₀ of a rate in s⁻¹, as ν exp(−E/kT) with that functional's energy. ν is 2.1 THz, the frequency in a sine-shaped well of the limiting hop's r²SCAN height, length and mass. That leaves out the entropy and the number of equivalent hops, which can add two or more decades, and an error of 0.1 eV is 0.75 decades at 400 °C.", "one vacancy's passages over the highest saddle": {"100 °C": {"r²SCAN": 4.8, "PBEsol": 4.7, "RPBE": 5.1, "optB86b-vdW": 4.8}, "400 °C": {"r²SCAN": 8.2, "PBEsol": 8.1, "RPBE": 8.3, "optB86b-vdW": 8.2}, "800 °C": {"r²SCAN": 9.7, "PBEsol": 9.7, "RPBE": 9.8, "optB86b-vdW": 9.7}}, "one guest atom's, with equilibrium vacancies": {"100 °C": {"r²SCAN": -32.8, "PBEsol": -34.0, "RPBE": -30.2, "optB86b-vdW": -33.0}, "400 °C": {"r²SCAN": -12.7, "PBEsol": -13.3, "RPBE": -11.3, "optB86b-vdW": -12.8}, "800 °C": {"r²SCAN": -3.4, "PBEsol": -3.8, "RPBE": -2.5, "optB86b-vdW": -3.4}}}, "the lowest form, in r²SCAN": {"form": "The guest is on a site of Nb, 0.13 Å from its centre. Empty site: Nb (2.7 Å from the guest).", "guest's nearest atoms' distances, Å": {"Nb": [2.85, 2.86, 2.87, 2.88, 2.88, 2.88, 2.98, 3.16, 3.16, 3.17, 3.35, 3.35, 3.36]}, "guest's Bader charge, e": 0.03, "guest's Bader volume, Å³": 19.4, "guest's moment, μB": 0.0, "relaxation volume, Å³": -7.8, "atoms around the guest (x y z from it, Å)": "Nb 1.58 1.57 1.78; Nb 1.58 -1.78 -1.58; Nb -1.79 1.58 -1.59; Nb -1.71 1.58 1.70; Nb -1.71 -1.70 -1.58; Nb 1.58 -1.71 1.70; Nb -1.74 -1.72 1.71; Nb -0.01 3.16 -0.01; Nb -0.01 0.01 -3.16; Nb 3.17 -0.02 0.01; Nb -0.09 -0.09 3.35; Nb -0.09 -3.35 0.08; Nb -3.36 -0.08 0.07"}, "the highest saddle, in r²SCAN": {"on a hop in which": "an atom of Nb moves 2.63 Å", "that atom's nearest atoms' distances, Å": {"Nb": [2.81, 2.81, 2.81, 2.82, 2.82, 2.82, 3.49, 3.49, 3.49, 3.5, 3.51, 3.52]}, "guest's nearest atoms' distances, Å": {"Nb": [2.79, 2.8, 2.82, 2.84, 2.85, 2.85, 2.94, 2.95, 3.24, 3.24, 3.26, 3.28, 3.29]}, "guest's Bader charge, e": -0.07, "guest's Bader volume, Å³": 18.6, "guest's moment, μB": 0.0, "relaxation volume, Å³": -7.9, "atoms around the guest (x y z from it, Å)": "Nb 1.63 1.63 1.58; Nb -1.56 -1.56 -1.72; Nb 0.84 0.84 -2.55; Nb -1.66 -1.65 1.61; Nb -1.67 1.70 1.57; Nb 1.70 -1.66 1.58; Nb 1.69 -1.71 -1.71; Nb -1.71 1.68 -1.72; Nb 0.02 0.02 3.24; Nb 0.00 3.24 -0.16; Nb 3.25 0.00 -0.13; Nb -0.02 -3.28 -0.04; Nb -3.29 -0.01 -0.05"}, "path": {"about": "Energies here are r²SCAN's with the quicker settings, over form A, which is the lowest with the final ones. These hops can be repeated without end, and each round advances the guest by 1.65 Å along [1 0 0] on average.", "forms": {"A": {"energy, eV": 0.0, "form": "The guest is on a site of Nb, 0.13 Å from its centre. Empty site: Nb (2.7 Å from the guest)."}, "B": {"energy, eV": 0.0, "form": "The guest is on a site of Nb, 0.07 Å from its centre. Empty site: Nb (3.4 Å from the guest)."}}, "hops": [{"from": "A", "to": "B", "in which": "an atom of Nb moves 2.63 Å", "top, eV": 0.6}, {"from": "B", "to": "A", "in which": "an atom of Nb moves 2.63 Å", "top, eV": 0.6}, {"from": "A", "to": "A", "in which": "the guest moves 2.61 Å", "top, eV": 0.6}]}, "run_times": ["r²SCAN relaxation of the perfect supercell, in our DFT code (108 atoms): 98 s on 16 vCPUs (AMD EPYC).", "r²SCAN single points at the full cutoff, on the fine mesh with a search for lower electronic states, and on the coarse mesh, in our DFT code, 6 runs (107 to 108 atoms): 810 to 1,026 s each on 16 vCPUs (AMD EPYC).", "single points in PBEsol, RPBE, optB86b-vdW, in our DFT code, 3 runs (107 to 108 atoms): 170 to 624 s each on 8 vCPUs (AMD EPYC).", "relaxations of a reference crystal or molecule in each functional, in our DFT code, 2 runs (1 atoms): 5 to 8 s each on 8 vCPUs (AMD EPYC).", "a search for forms and paths with the learned potential PET-OMat-S 1.0, which only proposes structures (107 atoms): 133 s on 8 vCPUs (AMD EPYC).", "a stretch of the search for the lowest path, which is many r²SCAN relaxations and elastic bands, in our DFT code (107 atoms): 1,264 s on 16 vCPUs (AMD EPYC).", "a search for single sites' forms with the learned potential PET-OMat-S 1.0, which only proposes structures (107 atoms): 119 s on 4 vCPUs (AMD EPYC).", "r²SCAN relaxations of one site, in our DFT code (107 atoms): 88 s on 8 vCPUs (AMD EPYC)."]}